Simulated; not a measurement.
{"formula": "Cu6IrO8Br", "space_group": "Fm-3m", "property": "refractive index and optical absorption", "method": {"name": "r²SCAN by independent particles, moved to HSE06's gap, without excitons, local fields, phonons or spin–orbit coupling", "program": "dft", "known_error": "We have no test on magnets, and in our tests on 54 other crystals with direct gaps over 1.2 eV, it missed the refractive index measured below the gap by 3% on average."}, "notes": ["The onsets share the error of HSE06's gap. In our tests on nine magnetic oxides of copper, HSE06's gap was always wider than the measured one, by 1.4 eV on average.", "The remaining notes are on the crystal's structure and ground state.", "r²SCAN can choose the wrong magnetic order, or give one to a crystal that really has none."], "caution": "Some of these results are doubtful; see the notes after them.", "structure": {"cell": {"a": 9.066}, "sites": [["Cu", "24d", 0, 0.25, 0.25], ["Ir", "4a", 0, 0, 0], ["O", "32f", 0.1351, 0.1351, 0.1351], ["Br", "4b", 0.5, 0.5, 0.5]], "relaxed_in": "r²SCAN", "starting_structure": "a calculated one, made by putting other elements into a structure from the Materials Project or the Crystallography Open Database and relaxing it with the learned potential PET-OMat"}, "values": {"refractive_index_at_long_wavelengths": 2.63, "electronic_permittivity": 6.93, "refractive_index_at_589_nm": 2.94, "abbe_number": null, "onset_of_direct_absorption_at_1_per_μm_eV": 2.48, "onset_above_band_gap_eV": 0.02, "onset_of_direct_absorption_at_10_per_μm_eV": 2.88, "direct_absorption_at_589_nm_per_μm": 0, "efficiency_of_an_ideal_solar_cell_0.5_μm_thick_by_direct_absorption_percent": 12.8}, "ground_state": {"method": "r²SCAN", "program": "dft", "energy_above_hull_meV_per_atom": 0, "magnetic_order": "antiferromagnetic"}, "notes_on_the_results": {"notes": ["Every transition is moved up by 2.01 eV, which makes the least direct gap 2.46 eV, as in HSE06. That is also its band gap.", "The transition across r²SCAN's least direct gap is weak: its Kane energy 2|p|²/m is 0.02 eV, as a mean over polarisations. That is summed over the 2 transitions within about 0.03 eV of the lowest. No transition at that point up to 3.0 eV higher has a mean Kane energy of 1 eV.", "The polarisations' onsets lie close together: their spread, from where one reaches 1 per μm to where all do, is 0.01 eV.", "Up to 9 eV, the mean ε₂, smoothed by 0.1 eV, has peaks of 9.0 at 3.6 eV, 6.0 at 6.0 eV and 5.9 at 8.2 eV.", "The mean index rises by 0.4869 from 656 to 486 nm, for an Abbe number of 4.0, which doesn't count, since the crystal absorbs at or near those wavelengths.", "Sunlight (AM1.5G) offers 6.7 mA/cm² above the band gap of 2.46 eV, of which a film 500 nm thick on a mirror, with no reflection at its front, absorbs 6.4. With only the radiative loss of a perfect absorber with that gap, a film's efficiency would be 12.8%. That is as uncertain as the absorption near the edge.", "The shift exceeds the gap that it corrects, so the strength of the absorption near the edge is uncertain. Where that absorption is strong, the index is uncertain too, even at long wavelengths. In a magnet one shift for all transitions is crude, and those within an ion's own shell, which colour many such crystals, are missing. Its magnetic order, with its orbitals, has less symmetry than the given structure, and so adds to any difference between polarisations. Domains, or warmth, would average that part out. If p, d or f levels of Ir form a band edge, spin–orbit coupling mixes them, which can brighten a weak or forbidden transition, though not one that parity forbids.", "The order of its spins splits polarisations that the given structure makes alike, so the spread of the onsets is unsure, and the birefringence may owe something to that order.", "The remaining notes are on the crystal's structure and ground state.", "In its magnetic order, a distortion shifts atoms by up to 0.04 Å, which is averaged out in the structure that is given.", "The ground state's band edges weren't searched for again with spin–orbit coupling, so its gap with that may be too wide.", "Without a U, the gap in r²SCAN of a compound with moments on an open d shell can be several times too narrow."]}, "run_times": {"this_property": ["HSE06 single point with band energies (32 atoms, 32 k-points, bands at 4 k-points, spin-polarised): 2.9 min on 32 vCPUs (Intel Xeon).", "r²SCAN single point with independent-particle optics (32 atoms, 96 k-points, 48-point k-mesh for the optics, 282 bands, k·p interpolation between the k-points, spin-polarised): 2.9 min on 16 vCPUs (Intel Xeon).", "r²SCAN single point with independent-particle optics (32 atoms, 96 k-points, 1 k-point for the optics, 47 empty bands, spin-polarised): 3.3 min on 16 vCPUs (Intel Xeon).", "Together these used 3.2 vCPU-hours."]}}